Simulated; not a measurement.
{"formula": "Ca2MnTaO6", "space_group": "P2_1/m", "property": "electric field gradients and quadrupole couplings", "method": {"name": "r²SCAN+U (U = 1.7 eV on Mn)", "program": "dft", "known_error": "In our tests on 74 crystals, none a known magnet or with a U, 83 quadrupole couplings lay typically 10% from the measured ones, but small ones can be far off, and in four salts with nearly degenerate d orbitals Fe's Mössbauer splittings were mostly 1.6 to 3 times too large."}, "notes": ["The gradients are for atoms at rest. Vzz is the tensor's principal value of largest size. A coupling is the size of eQVzz/h, for the isotope's tabulated quadrupole moment Q (Stone, IAEA, INDC(NDS)-0833, 2021). A site's number counts its element's sites in the structure's order.", "Spin–orbit coupling is left out, which can move the gradients at and beside Ta. In our tests it moved some heavy elements' by next to nothing, and Bi's in Bi₂Se₃ by over half.", "The gradients are those of the magnetic state, whose order, uneven filling of the orbitals or slight distortion can give a site a gradient or an asymmetry that the structure's symmetry forbids. Where it makes a site's atoms differ, the largest is given. An NQR line leaves out the hyperfine field of that order, which would split it.", "The remaining notes are on the crystal's structure and ground state.", "A real form can lie above another if it is made at high pressure or temperature. DFT can also misrank two forms, as r²SCAN puts rutile above anatase, and hcp Co above bcc.", "In our tests on oxides, the gap in r²SCAN with a U missed measured ones by 0.5 eV on average, and was about as often too wide as too narrow.", "r²SCAN+U can choose the wrong magnetic order, or give one to a crystal that really has none."], "caution": "The crystal's structure or ground state is in some doubt; see the notes after the results.", "structure": {"cell": {"a": 5.46, "b": 7.622, "c": 5.68, "beta": 94.12}, "sites": [["Ca", "2e", 0.0058, 0.25, 0.4323], ["Ca", "2e", 0.4818, 0.25, 0.9527], ["Mn", "2a", 0, 0, 0], ["Ta", "2d", 0.5, 0, 0.5], ["O", "2e", 0.5976, 0.25, 0.5288], ["O", "2e", 0.9078, 0.25, 0.0242], ["O", "4f", 0.2193, 0.0476, 0.6855], ["O", "4f", 0.296, 0.0481, 0.2025]], "relaxed_in": "r²SCAN+U (U = 1.7 eV on Mn)", "starting_structure": "a calculated one from the Materials Project"}, "values": {"sites": {"Ca1": {"Vzz_1e21_V_per_m2": -2.79, "asymmetry": 0.33, "isotope": "43Ca", "quadrupole_coupling_size_MHz": 2.75, "highest_NQR_line_MHz": 0.584}, "Ca2": {"Vzz_1e21_V_per_m2": -2.14, "asymmetry": 0.13, "isotope": "43Ca", "quadrupole_coupling_size_MHz": 2.11, "highest_NQR_line_MHz": 0.452}, "Mn": {"Vzz_1e21_V_per_m2": -3.28, "asymmetry": 0.42, "Vzz_axis": "at 90° to its shortest bond (to O)", "isotope": "55Mn", "quadrupole_coupling_size_MHz": 26.1, "highest_NQR_line_MHz": 7.59}, "Ta": {"Vzz_1e21_V_per_m2": -20.1, "asymmetry": 0.38, "isotope": "181Ta", "quadrupole_coupling_size_MHz": 1541, "highest_NQR_line_MHz": 325}, "O1": {"Vzz_1e21_V_per_m2": 1.52, "asymmetry": 0.62, "isotope": "17O", "quadrupole_coupling_size_MHz": 0.942, "highest_NQR_line_MHz": 0.266}, "O2": {"Vzz_1e21_V_per_m2": 8.65, "asymmetry": 0.42, "isotope": "17O", "quadrupole_coupling_size_MHz": 5.35, "highest_NQR_line_MHz": 1.55}, "O3": {"Vzz_1e21_V_per_m2": -1.68, "asymmetry": 0.61, "isotope": "17O", "quadrupole_coupling_size_MHz": 1.04, "highest_NQR_line_MHz": 0.294}, "O4": {"Vzz_1e21_V_per_m2": 4.55, "asymmetry": 0.22, "isotope": "17O", "quadrupole_coupling_size_MHz": 2.81, "highest_NQR_line_MHz": 0.836}}}, "ground_state": {"method": "r²SCAN+U", "program": "dft", "energy_above_hull_meV_per_atom": 13, "magnetic_order": "antiferromagnetic"}, "notes_on_the_results": {"notes": ["By Löwdin's projections, Mn's d orbitals hold 5.01 electrons, and dxy + dx²−y² − (dxz + dyz)/2 − dz² is −0.38, with z along the axis of Vzz. These counts move charge from anions to cations, so they compare only between sites with like neighbours, and to about 0.03 electron. A positive imbalance makes Vzz more positive, but uneven p orbitals, which aren't counted, often outweigh it.", "The remaining notes are on the crystal's structure and ground state.", "The crystal lies 13 meV per atom above another structure of this formula, one built by analogy with a form of Ca₂CrTaO₆, in space group P-1.", "The electrons with a U may settle in several states, and this is the lowest that a search found in this cell."]}, "run_times": {"this_property": ["r²SCAN+U single point with electric field gradients (40 atoms, 84 k-points, spin-polarised): 34 s on 16 vCPUs (AMD EPYC).", "r²SCAN+U single point (40 atoms, 84 k-points, spin-polarised): 52 s on 16 vCPUs (AMD EPYC).", "Together these used 23 vCPU-minutes."]}}